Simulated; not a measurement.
{"formula": "Zn2NiAsO6", "space_group": "C2/c", "property": "magnetic ground state among collinear orders", "method": {"name": "r²SCAN+U (U = 2.4 eV on Ni)", "program": "dft", "known_error": "On oxides and halides with a U in our tests, it told rightly whether a magnet has a net moment or is an antiferromagnet in 158 of 184, missed measured ordered moments by 0.3 μB on average, and gave an order to 10 of 11 that really have none. Its competing phases and elements may have used one too. Put on one zero, their energies agreed within 0.13 meV per atom in nine of ten, but about one magnetic run in fifty ended in another state."}, "notes": ["The moments are spins alone, and a site's is that within a sphere whose radius is about 0.4 of its atom's shortest bond.", "A label such as O1 counts that element's sites, in the structure's order.", "In our tests on oxides, the gap in r²SCAN with a U missed measured ones by 0.5 eV on average, and was about as often too wide as too narrow."], "caution": "Some of these results are doubtful; see the notes after them.", "structure": {"cell": {"a": 9.446, "b": 8.492, "c": 5.14, "beta": 94.99}, "sites": [["Zn", "8f", 0.1855, 0.0987, 0.291], ["Ni", "4e", 0, 0.4162, 0.25], ["As", "4e", 0, 0.7582, 0.25], ["O", "8f", 0.0992, 0.2629, 0.0743], ["O", "8f", 0.1063, 0.4137, 0.6253], ["O", "8f", 0.1262, 0.1065, 0.6457]], "relaxed_in": "r²SCAN+U (U = 2.4 eV on Ni)", "starting_structure": "a calculated one from the Alexandria database"}, "values": {"magnetic_order": "antiferromagnetic", "kind_of_order_is_decided_in_this_method": true, "net_moment_μB_per_formula_unit": 0.0, "site_moments_μB": {"Ni": [1.01, -1.01], "O1": [0.04, -0.04], "O2": [0.11, -0.11]}, "list_of_orders": [{"order": "the ground state's order (spins opposed in all of the Ni–Ni pairs at 2.94 Å and none at 5.90 Å)", "energy_meV_per_magnetic_atom": -3.1}, {"order": "spins opposed in all of the Ni–Ni pairs at 2.94 Å and half at 5.90 Å", "energy_meV_per_magnetic_atom": -2.9}, {"order": "spins opposed in all of the Ni–Ni pairs at 2.94 Å and all at 5.90 Å", "energy_meV_per_magnetic_atom": -2.9}, {"order": "spins opposed in half of the Ni–Ni pairs at 2.94 Å and all at 5.90 Å", "energy_meV_per_magnetic_atom": -1.7}, {"order": "parallel spins", "energy_meV_per_magnetic_atom": 0}]}, "ground_state": {"method": "r²SCAN+U", "program": "dft", "energy_above_hull_meV_per_atom": 18}, "notes_on_the_results": {"notes": ["By their coarse meshes of k-points, the list's energies can be several meV off.", "Spins are opposed in all of the Ni–Ni pairs at 2.94 Å. The spins form alternating (1 0 −1) layers, 2.3 Å apart.", "This is the lowest state found from 11 collinear starts. The list's distances and energies, per Ni, are from rougher runs with fewer k-points, on the structure relaxed from parallel spins. With the full k-points, and relaxed only where that promised a gain, this state lies 3.1 meV per Ni below parallel spins. Relaxing this order promised next to no gain, so its structure is the one to which the parallel start relaxed. The list leaves out further states, from −1.5 up.", "The electrons with a U may settle in several states, and this is the lowest that a search found in this cell. A run that starts from free atoms' orbitals, with high parallel spins, ends instead in another insulating state with moments of 2.0 μB. That lies 73 meV per atom above the lowest state that a search of the orbitals finds, with both on a starting guess that a learned potential had relaxed and DFT hadn't."]}}